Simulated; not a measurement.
{"formula": "Y2FePt9", "space_group": "P4/mmm", "property": "magnetic ground state among collinear orders", "method": {"name": "r²SCAN", "program": "dft", "known_error": "On metals of V to Ni other than oxides and halides in our tests, it told rightly whether a magnet has a net moment or is an antiferromagnet in 82 of 96, made strong magnets' net moments 14% too large on average, and gave moments to 13 of 22 that have no magnetic order. Its competing phases and elements may have used any of our builds. Put on one zero, their energies agreed within 0.13 meV per atom in nine of ten, but about one magnetic run in fifty ended in another state."}, "notes": ["The moments are spins alone, and a site's is that within a sphere whose radius is about 0.4 of its atom's shortest bond.", "A label such as Pt1 counts that element's sites, in the structure's order.", "The values with spin–orbit coupling rest on a further run, with no atom moved and the spins started along c. All the others leave it out.", "Moments that are too large can reverse the polarisation's sign, as they do in iron.", "r²SCAN puts the magnetic metals Cr, Fe and Co too low in energy beside many of their compounds, so one that has been made can seem unstable, most of all where that element is among its competing phases.", "In our tests r²SCAN made most magnetic metals' net moments too large, a few by over half. A weak moment can be several times too large, and even a large one may not be real."], "caution": "Some of these results are doubtful; see the notes after them.", "structure": {"cell": {"a": 4.042, "c": 12.03}, "sites": [["Y", "2g", 0, 0, 0.3278], ["Fe", "1a", 0, 0, 0], ["Pt", "1c", 0.5, 0.5, 0], ["Pt", "2e", 0, 0.5, 0.5], ["Pt", "2h", 0.5, 0.5, 0.3263], ["Pt", "4i", 0, 0.5, 0.1515]], "relaxed_in": "r²SCAN", "starting_structure": "a calculated one from the Alexandria database"}, "values": {"magnetic_order": "ferromagnetic", "kind_of_order_is_decided_in_this_method": true, "net_moment_μB_per_formula_unit": 5.14, "magnetisation_T": 0.31, "site_moments_μB": {"Fe": 3.64, "Pt1": 0.34, "Pt2": 0.04, "Pt3": 0.07, "Pt4": 0.28}, "spin_polarisation_at_fermi_level_percent": -2, "with_spin_orbit": {"sizes_of_spin_moments_μB": {"Fe": 3.62, "Pt": {"from": 0.05, "to": 0.31}}, "net_spin_moment_μB_per_formula_unit": 5.01}, "without_it_on_the_same_k_points": {"sizes_of_spin_moments_μB": {"Fe": 3.63, "Pt": {"from": 0.06, "to": 0.33}}, "net_spin_moment_μB_per_formula_unit": 5.12}, "list_of_orders": [{"order": "parallel spins", "energy_meV_per_magnetic_atom": 0}, {"order": "spins opposed in none of the Fe–Fe pairs at 4.04 Å and all at 12.03 Å", "energy_meV_per_magnetic_atom": 0.7}, {"order": "spins opposed in all of the Fe–Fe pairs at 4.04 Å and none at 12.03 Å", "energy_meV_per_magnetic_atom": 14.5}, {"order": "spins opposed in all of the Fe–Fe pairs at 4.04 Å and all at 12.03 Å", "energy_meV_per_magnetic_atom": 22}]}, "ground_state": {"method": "r²SCAN", "program": "dft", "energy_above_hull_meV_per_atom": 17}, "notes_on_the_results": {"notes": ["By their coarse meshes of k-points, the list's energies can be several meV off.", "The polarisation is averaged over about 0.1 eV, and is negative since it favours the minority spin.", "This is the lowest state found from nine collinear starts. The list's distances and energies, per Fe, are from rougher runs with fewer k-points, on the structure relaxed from parallel spins. With the full k-points, and relaxed only where that promised a gain, the best other state lies 6.3 meV per Fe higher. The list leaves out further states, from +35 up."]}}